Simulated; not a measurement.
{"formula": "C2H5N3NaO4PS", "space_group": "P-1", "property": "band gap under pressure", "method": {"name": "r²SCAN+rVV10, from cells of slightly less and more volume with the shape and atoms relaxed, at 0 K", "program": "dft", "known_error": "In our tests of r²SCAN on nine mostly stiff crystals without moments, the gap's dE/d ln V was on average 1.0 eV from the measured one and its dE/dP 7 meV per GPa, though a soft crystal's error per GPa can be many times that."}, "notes": ["Its molecules, chains or layers are only weakly bound to one another, so the modulus, and any slope per GPa, is rough.", "The remaining notes are on the crystal's structure and ground state.", "The gap in r²SCAN+rVV10 is typically 20 to 30% too narrow, by our tests."], "caution": "The crystal's structure or ground state is in some doubt; see the notes after the results.", "structure": {"cell": {"a": 5.771, "b": 6.635, "c": 10.362, "alpha": 91.76, "beta": 94.12, "gamma": 107.23}, "sites": [["Na", "2i", -0.0342, 0.3417, 0.2796], ["C", "2i", 0.2488, 1.0104, 0.1498], ["C", "2i", 0.3127, 0.7114, 0.0247], ["P", "2i", 0.4953, 0.2196, 0.7264], ["O", "2i", 0.166, 0.1625, 0.1424], ["O", "2i", 0.2614, 0.6064, 0.9197], ["O", "2i", 0.3641, 0.6558, 0.6004], ["O", "2i", 0.3238, 0.607, 0.3376], ["N", "2i", 0.1907, 0.8553, 0.0511], ["N", "2i", 0.4001, 0.9896, 0.2497], ["N", "2i", 0.4889, 0.6985, 0.1146], ["H", "2i", 0.0561, 0.8583, 0.9803], ["H", "2i", 0.3426, 0.6522, 0.5052], ["H", "2i", 0.4209, 0.4102, 0.9057], ["H", "2i", 0.4557, 0.5564, 0.6184], ["H", "2i", 0.5368, 0.8826, 0.6832], ["S", "2i", 0.1667, 0.1235, 0.6432]], "relaxed_in": "r²SCAN+rVV10", "starting_structure": "a calculated one from the Materials Project"}, "values": {"gap_slope_with_pressure_meV_per_GPa": -92.8, "gap_slope_with_log_volume_eV": 2.07, "least_direct_gap_slope_with_log_volume_eV": 1.91, "hydrostatic_bulk_modulus_GPa": 22.3}, "ground_state": {"method": "r²SCAN+rVV10", "program": "dft", "energy_above_hull_meV_per_atom": 99, "band_gap_eV": 4.03, "magnetic_order": "none"}, "notes_on_the_results": {"notes": ["With 2% less and more volume (steps of 0.02 in ln V), and the shape and atoms relaxed, the pressure changes by +0.46 and −0.43 GPa, which is a bulk modulus of 22.3 GPa. Each 1% of volume changes a by 0.45%, b by 0.18% and c by 0.33%, and the angles too.", "The r²SCAN+rVV10 gap changes by −43 meV when squeezed and by +40 meV when stretched, so dE/d ln V is 2.07 eV and dE/dP is −92.8 meV per GPa.", "The least direct gap changes by −39 meV when squeezed and by +38 meV when stretched, so its dE/d ln V is 1.91 eV and its dE/dP is −85.5 meV per GPa.", "The remaining notes are on the crystal's structure and ground state.", "The crystal's relaxation moved far from the starting structure."]}, "run_times": {"this_property": ["r²SCAN+rVV10 relaxation in a fixed cell, 11 runs (34 atoms, 120 k-points): from 22 s (2 steps) to 74 s (8 steps) on 16 vCPUs (AMD EPYC), summing to 8.4 min.", "r²SCAN+rVV10 single point with band energies, 3 runs (34 atoms, 24 k-points, bands at 79 k-points): 12 to 20 s each on 16 vCPUs (AMD EPYC), summing to 46 s.", "Together these used 2.4 vCPU-hours."]}}